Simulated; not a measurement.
{"formula": "C15H8ClNO2", "space_group": "P-1", "property": "refractive index and optical absorption", "method": {"name": "r²SCAN+rVV10 by independent particles, moved to HSE06's gap, without excitons, local fields, phonons or spin–orbit coupling", "program": "dft", "known_error": "In our tests on three crystals of molecules or rare-gas atoms the refractive index was 6 to 9% too high, partly because their relaxed cells are denser than the measured ones."}, "notes": ["Local fields, which are strong in a molecule or a molecular ion, would lower the index most along its bonds, and can halve the birefringence, though they hardly changed a carbonate's.", "The onsets rest on HSE06's gap, which is too narrow in such crystals, and leave out excitons, which lower a real edge and so take back much of that error, or reverse it. In our two tests, that gap lay 0.3 and 0.4 eV above the measured edge of absorption.", "The remaining notes are on the crystal's structure and ground state.", "In a crystal of molecules, the gap in r²SCAN+rVV10 was typically 35 to 45% narrower than by G₀W₀ in our tests."], "structure": {"cell": {"a": 7.392, "b": 7.659, "c": 9.672, "alpha": 83.7, "beta": 84.61, "gamma": 87.49}, "sites": [["C", "2i", -0.0034, 0.48, 0.308], ["C", "2i", 0.0271, 0.4055, 0.8139], ["C", "2i", 0.028, 0.9903, 0.2884], ["C", "2i", 0.1185, 0.7583, 0.9679], ["C", "2i", 0.1176, 0.0737, 0.1689], ["C", "2i", 0.1298, 0.6399, 0.095], ["C", "2i", 0.1357, 0.8936, 0.3823], ["C", "2i", 0.1669, 0.4126, 0.3363], ["C", "2i", 0.2026, 0.3369, 0.8459], ["C", "2i", 0.2106, 0.2304, 0.9664], ["C", "2i", 0.3016, 0.5699, 0.1259], ["C", "2i", 0.3062, 0.0621, 0.1453], ["C", "2i", 0.3208, 0.456, 0.2446], ["C", "2i", 0.3241, 0.8864, 0.3565], ["C", "2i", 0.4163, 0.972, 0.2377], ["H", "2i", 0.1182, -0.0003, 0.6922], ["H", "2i", 0.0731, 0.8248, 0.477], ["H", "2i", 0.1222, 0.5554, 0.6215], ["H", "2i", 0.1825, 0.3234, 0.43], ["H", "2i", 0.3244, 0.3709, 0.7793], ["H", "2i", 0.417, 0.608, 0.0532], ["H", "2i", 0.4534, 0.3983, 0.2654], ["H", "2i", 0.4374, 0.0286, 0.7804], ["O", "2i", 0.2453, 0.8083, 0.8837], ["O", "2i", 0.3621, 0.1567, 0.0209], ["N", "2i", 0.0593, 0.1828, 0.0551], ["Cl", "2i", 0.451, 0.7651, 0.4781]], "relaxed_in": "r²SCAN+rVV10", "starting_structure": "a measured one from the Crystallography Open Database"}, "values": {"refractive_index_at_long_wavelengths": 1.96, "electronic_permittivity": 3.83, "refractive_index_at_589_nm": 2.07, "refractive_index_at_589_nm_by_polarisation": {"at 31° from b": 1.56, "at 34° from a": 2.1, "at 48° from c": 2.45}, "birefringence_at_long_wavelengths": 0.732, "birefringence_at_589_nm": 0.892, "abbe_number": 9.9, "onset_of_direct_absorption_at_1_per_μm_eV": 3.33, "onset_above_band_gap_eV": 0.07, "onset_of_direct_absorption_at_10_per_μm_eV": 3.41, "direct_absorption_at_589_nm_per_μm": 0, "efficiency_of_an_ideal_solar_cell_0.5_μm_thick_by_direct_absorption_percent": 2.0}, "ground_state": {"method": "r²SCAN+rVV10", "program": "dft", "energy_above_hull_meV_per_atom": 280, "magnetic_order": "none"}, "notes_on_the_results": {"notes": ["Every transition is moved up by 0.63 eV, which makes the least direct gap 3.28 eV, as in HSE06. The band gap in HSE06 is 3.26 eV, and without phonons nothing is absorbed between the two.", "The transition across r²SCAN+rVV10's least direct gap, at Γ, is forbidden or nearly so: its Kane energy 2|p|²/m is under 0.01 eV. The first transition at that point whose mean Kane energy is 1 eV or more lies 0.21 eV higher.", "Some polarisation reaches 1 per μm at 3.31 eV, and at 3.46 eV all of them do, a spread of 0.15 eV. The first polarisation lies at 23° from a and the last at 18° from b, 82° apart.", "Up to 10 eV, the mean ε₂, smoothed by 0.1 eV, has 7 peaks, of which the lowest in energy and the most prominent are 4.2 at 3.5 eV, 4.1 at 4.0 eV, 5.6 at 4.4 eV and 2.9 at 6.0 eV.", "The remaining notes are on the crystal's structure and ground state.", "Its volume ends 7% smaller than in the measured structure from which it began. The calculation leaves out thermal and zero-point expansion."]}, "run_times": {"this_property": ["HSE06 single point with band energies (54 atoms, 18 k-points, bands at 7 k-points): 47 s on 32 vCPUs (Intel Xeon).", "r²SCAN+rVV10 single point with independent-particle optics (54 atoms, 36 k-points, 18-point k-mesh for the optics, 223 bands, k·p interpolation between the k-points): 56 s on 16 vCPUs (Intel Xeon).", "r²SCAN+rVV10 single point with independent-particle optics (54 atoms, 36 k-points, 1 k-point for the optics, 76 empty bands): 39 s on 16 vCPUs (Intel Xeon).", "Together these used 50 vCPU-minutes."]}}